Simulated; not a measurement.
{"material": "amorphous Ti₀.₆Be₀.₄O₁.₆ on monolayer WS₂", "family": "amorphous insulators on monolayer channels", "design": {"channel": "WS2", "host": "Ti", "guest": "Be", "share": 0.4, "nitrogen": 0}, "what": "one cell of amorphous Ti₀.₆Be₀.₄O₁.₆", "formula": "Be18Ti27O72", "method": "Quenched from the melt with the learned potential PET-MAD, which also gave the vibrations, and relaxed with its cell in r²SCAN (our DFT code). The gap with vibrations is from one snapshot, so its difference from the gap at rest is noisy. A gap is at Γ. It passes over one filled level for every 20 anions, and up to as many empty ones that are spread over fewer than ten atoms. The optical permittivity is from r²SCAN in VASP.", "check_against_measurements": {"summary": "This method failed its check, against 20 barriers for holes by photoemission on MoS₂ and WS₂ of one or more layers. A change of insulator was 1.31 eV off (root mean square), where 0.5 was allowed and predicting no change gives 1.28. The values were 1.0 eV off, and the worst, one each of TiO₂ and ZnO, 2.5 eV. Three changes of channel on silica were 0.95 eV off, against 0.57. Six conduction edges by internal photoemission were from 0.4 eV too low to 1.4 eV too high. These figures are from before hydrogen was tethered to the anions in the melt. The channel's gap, which the barrier for electrons subtracts, is unchecked, as are the density, the permittivity and the bonds.", "properties": {}}, "caveats": ["By our own rule, a cell is partly crystallised if its cations' strongest Bragg peak is over half a perfect crystal's. Glassy ones have 0.15 to 0.4 of it, and some lie between.", "The hybrid's gaps of these glasses can miss those of real films by about 2 eV either way. Silica's is 9.9 eV against a measured 8.9 (Afanas'ev and Stesmans, 2000)."], "quench_ps": 15.6, "partly_crystallised": false, "density_g_cm3": 3.091, "optical_permittivity_zz": 4.011, "gap_ev": {"r2scan": 3.291, "hse06": 4.532, "dielectric_dependent_pbe0": 5.296, "dielectric_dependent_pbe0_with_vibrations": 5.141}, "cations": {"Be": {"anions_around": 3.5, "median_bond_angstrom": 1.593}, "Ti": {"anions_around": 5.37, "median_bond_angstrom": 1.934}}, "largest_force_left_ev_angstrom": 0.026, "structure_from_learned_potential": {"lattice_angstrom": [[11.192, 0.0, 0.0], [0.0, 11.192, 0.0], [0.0, 0.0, 11.192]], "sites_fractional": [["Be", 0.0827, 0.9556, 0.6287], ["O", 0.3341, 0.1717, 0.5095], ["Be", 0.3249, 0.8259, 0.7781], ["O", 0.1222, 0.6656, 0.2152], ["O", 0.3556, 0.3842, 0.4532], ["O", 0.2125, 0.7838, 0.8368], ["O", 0.9259, 0.5945, 0.0611], ["Ti", 0.951, 0.6208, 0.2389], ["O", 0.8503, 0.8876, 0.9184], ["Be", 0.9544, 0.9983, 0.4205], ["O", 0.7582, 0.6959, 0.959], ["O", 0.7288, 0.5113, 0.5017], ["O", 0.4259, 0.1971, 0.7065], ["O", 0.5608, 0.3104, 0.5585], ["Ti", 0.2953, 0.974, 0.1231], ["O", 0.0652, 0.9317, 0.765], ["O", 0.8232, 0.3168, 0.1025], ["O", 0.3189, 0.319, 0.9193], ["O", 0.6326, 0.1409, 0.1176], ["O", 0.9726, 0.9378, 0.5439], ["O", 0.3884, 0.4313, 0.1296], ["O", 0.1662, 0.1493, 0.7914], ["O", 0.4385, 0.049, 0.1242], ["O", 0.5816, 0.0163, 0.2941], ["O", 0.2854, 0.6337, 0.0128], ["Be", 0.0856, 0.7783, 0.7734], ["Ti", 0.938, 0.7507, 0.9842], ["O", 0.8155, 0.143, 0.9602], ["Be", 0.2183, 0.7596, 0.9733], ["Ti", 0.2674, 0.5415, 0.1463], ["Ti", 0.2089, 0.9615, 0.3902], ["O", 0.054, 0.2615, 0.9952], ["Ti", 0.1886, 0.3126, 0.8277], ["O", 0.3423, 0.8467, 0.4018], ["O", 0.4668, 0.9493, 0.591], ["O", 0.3286, 0.968, 0.782], ["Ti", 0.3252, 0.2311, 0.361], ["Ti", 0.2407, 0.7138, 0.3444], ["O", 0.5914, 0.6062, 0.1016], ["O", 0.523, 0.813, 0.135], ["O", 0.5255, 0.7444, 0.8905], ["Be", 0.3133, 0.5096, 0.4263], ["Be", 0.8773, 0.9239, 0.196], ["O", 0.3916, 0.7349, 0.6998], ["Ti", 0.7725, 0.4713, 0.7619], ["O", 0.3815, 0.6619, 0.2277], ["O", 0.331, 0.8434, 0.0248], ["O", 0.0992, 0.4503, 0.8833], ["Ti", 0.3567, 0.055, 0.6362], ["O", 0.0027, 0.6847, 0.8516], ["Be", 0.0702, 0.1874, 0.3161], ["O", 0.2332, 0.3566, 0.6815], ["O", 0.143, 0.4361, 0.1272], ["Be", 0.6911, 0.7887, 0.5867], ["Ti", 0.6918, 0.9128, 0.3473], ["Ti", 0.4232, 0.772, 0.5411], ["Ti", 0.6357, 0.4026, 0.4411], ["Ti", 0.7546, 0.5587, 0.0472], ["Be", 0.0845, 0.3964, 0.0114], ["O", 0.0666, 0.735, 0.6399], ["O", 0.9937, 0.4568, 0.2953], ["Ti", 0.448, 0.7133, 0.0281], ["Ti", 0.9738, 0.7708, 0.5239], ["Be", 0.016, 0.5459, 0.821], ["O", 0.8147, 0.7261, 0.5702], ["O", 0.9407, 0.7922, 0.1817], ["O", 0.1964, 0.0413, 0.0173], ["O", 0.2893, 0.0722, 0.298], ["O", 0.6652, 0.8538, 0.7148], ["O", 0.1926, 0.8799, 0.2293], ["O", 0.2273, 0.5164, 0.3214], ["O", 0.7401, 0.3227, 0.714], ["O", 0.0685, 0.0638, 0.377], ["O", 0.7392, 0.9099, 0.1592], ["O", 0.2098, 0.9814, 0.5678], ["O", 0.6549, 0.5897, 0.7404], ["O", 0.9151, 0.6547, 0.3962], ["Ti", 0.6863, 0.2479, 0.0144], ["O", 0.471, 0.5253, 0.9059], ["Ti", 0.4618, 0.3816, 0.9728], ["Ti", 0.5964, 0.9593, 0.1072], ["Ti", 0.6039, 0.231, 0.7117], ["O", 0.1713, 0.2833, 0.3199], ["O", 0.7459, 0.3135, 0.361], ["Ti", 0.1817, 0.0054, 0.856], ["Ti", 0.3822, 0.3365, 0.6108], ["O", 0.622, 0.9572, 0.9448], ["O", 0.5867, 0.3631, 0.0941], ["O", 0.5725, 0.2719, 0.8878], ["O", 0.3296, 0.6388, 0.4735], ["O", 0.5657, 0.7172, 0.5452], ["O", 0.4668, 0.2511, 0.2733], ["O", 0.1179, 0.7948, 0.4172], ["O", 0.0934, 0.8008, 0.0259], ["O", 0.922, 0.5024, 0.7333], ["Be", 0.5233, 0.13, 0.2185], ["Be", 0.8055, 0.6222, 0.4809], ["O", 0.6472, 0.0887, 0.6821], ["O", 0.8571, 0.9582, 0.3357], ["Ti", 0.6861, 0.8309, 0.8714], ["O", 0.7545, 0.4505, 0.928], ["Be", 0.6172, 0.9655, 0.6269], ["O", 0.9607, 0.2268, 0.2435], ["Be", 0.8509, 0.0081, 0.9847], ["Be", 0.1291, 0.4155, 0.2742], ["Ti", 0.5506, 0.6461, 0.2525], ["Be", 0.5014, 0.3811, 0.21], ["O", 0.7945, 0.5278, 0.2184], ["O", 0.4403, 0.4784, 0.6737], ["O", 0.6812, 0.9161, 0.508], ["O", 0.9351, 0.021, 0.0988], ["Be", 0.0873, 0.7992, 0.166], ["Ti", 0.9393, 0.188, 0.0778], ["O", 0.6495, 0.7472, 0.3265], ["Ti", 0.499, 0.604, 0.7586], ["Ti", 0.8563, 0.3683, 0.2574], ["O", 0.5485, 0.4819, 0.3147]]}, "structure_after_r2scan": {"lattice_angstrom": [[11.153, 0.001, -0.103], [0.001, 11.047, -0.011], [-0.103, -0.011, 11.368]], "sites_fractional": [["Be", 0.0863, 0.953, 0.6288], ["O", 0.3363, 0.167, 0.5048], ["Be", 0.3259, 0.823, 0.7782], ["O", 0.1236, 0.6666, 0.2131], ["O", 0.359, 0.3855, 0.4514], ["O", 0.2168, 0.7753, 0.8376], ["O", 0.9247, 0.5934, 0.0609], ["Ti", 0.948, 0.6214, 0.238], ["O", 0.8495, 0.8877, 0.9209], ["Be", 0.9577, 0.9974, 0.424], ["O", 0.7564, 0.6928, 0.9556], ["O", 0.7246, 0.5134, 0.4909], ["O", 0.4238, 0.1978, 0.7048], ["O", 0.5599, 0.3091, 0.5598], ["Ti", 0.2937, 0.9792, 0.124], ["O", 0.07, 0.9278, 0.7632], ["O", 0.8226, 0.3197, 0.1065], ["O", 0.3163, 0.3156, 0.9166], ["O", 0.6342, 0.1418, 0.12], ["O", 0.9745, 0.9358, 0.5458], ["O", 0.3878, 0.4299, 0.1269], ["O", 0.1607, 0.1513, 0.7889], ["O", 0.4388, 0.0521, 0.1255], ["O", 0.5836, 0.0194, 0.2962], ["O", 0.2875, 0.6332, 0.0156], ["Be", 0.0885, 0.7748, 0.773], ["Ti", 0.9387, 0.7493, 0.9834], ["O", 0.8146, 0.1429, 0.9645], ["Be", 0.2191, 0.759, 0.9731], ["Ti", 0.2673, 0.5412, 0.1473], ["Ti", 0.2111, 0.962, 0.3878], ["O", 0.0514, 0.2577, 0.0016], ["Ti", 0.1883, 0.3156, 0.8198], ["O", 0.3434, 0.8496, 0.4016], ["O", 0.4684, 0.9487, 0.5916], ["O", 0.3284, 0.9671, 0.7808], ["Ti", 0.3273, 0.2309, 0.3599], ["Ti", 0.2396, 0.7137, 0.3416], ["O", 0.5917, 0.6079, 0.1014], ["O", 0.5228, 0.8149, 0.1399], ["O", 0.5217, 0.7446, 0.8929], ["Be", 0.3133, 0.5102, 0.4239], ["Be", 0.878, 0.9239, 0.1986], ["O", 0.3942, 0.7356, 0.6976], ["Ti", 0.7693, 0.4716, 0.77], ["O", 0.3818, 0.6637, 0.2295], ["O", 0.3302, 0.8469, 0.0262], ["O", 0.0982, 0.4478, 0.8845], ["Ti", 0.3565, 0.0533, 0.6354], ["O", 0.0028, 0.685, 0.8515], ["Be", 0.0705, 0.1886, 0.3202], ["O", 0.232, 0.3569, 0.6763], ["O", 0.1421, 0.4355, 0.1269], ["Be", 0.6922, 0.7892, 0.5856], ["Ti", 0.6945, 0.9155, 0.3499], ["Ti", 0.4231, 0.7725, 0.5399], ["Ti", 0.6313, 0.4, 0.4377], ["Ti", 0.7524, 0.5574, 0.0482], ["Be", 0.0871, 0.3919, 0.0111], ["O", 0.0689, 0.7291, 0.6396], ["O", 0.9946, 0.4584, 0.294], ["Ti", 0.4468, 0.7176, 0.0303], ["Ti", 0.9756, 0.7676, 0.5235], ["Be", 0.015, 0.5453, 0.8233], ["O", 0.8156, 0.7254, 0.5669], ["O", 0.942, 0.7925, 0.1793], ["O", 0.1976, 0.0451, 0.0139], ["O", 0.2869, 0.0742, 0.2922], ["O", 0.6654, 0.8518, 0.7144], ["O", 0.1923, 0.8821, 0.2285], ["O", 0.2281, 0.5161, 0.319], ["O", 0.7374, 0.3244, 0.7158], ["O", 0.0704, 0.0661, 0.3836], ["O", 0.7394, 0.9118, 0.1611], ["O", 0.2115, 0.9781, 0.5684], ["O", 0.6526, 0.5916, 0.7416], ["O", 0.913, 0.6569, 0.3926], ["Ti", 0.6859, 0.2495, 0.0152], ["O", 0.4709, 0.521, 0.9039], ["Ti", 0.4592, 0.3783, 0.973], ["Ti", 0.5974, 0.9622, 0.107], ["Ti", 0.6014, 0.2312, 0.7132], ["O", 0.1718, 0.2846, 0.3207], ["O", 0.7413, 0.3115, 0.3583], ["Ti", 0.1836, 0.0079, 0.8549], ["Ti", 0.3826, 0.338, 0.6074], ["O", 0.6219, 0.9562, 0.9469], ["O", 0.5861, 0.3634, 0.0943], ["O", 0.5707, 0.2696, 0.8894], ["O", 0.3273, 0.6391, 0.4723], ["O", 0.5658, 0.7182, 0.5396], ["O", 0.4691, 0.2525, 0.2744], ["O", 0.1185, 0.7969, 0.4153], ["O", 0.0948, 0.8007, 0.0252], ["O", 0.9184, 0.5008, 0.7389], ["Be", 0.5263, 0.1318, 0.2199], ["Be", 0.8016, 0.6259, 0.4727], ["O", 0.649, 0.0888, 0.6843], ["O", 0.8612, 0.9562, 0.3376], ["Ti", 0.6845, 0.8303, 0.8705], ["O", 0.7492, 0.445, 0.9317], ["Be", 0.6186, 0.9655, 0.6263], ["O", 0.9589, 0.2261, 0.2486], ["Be", 0.8522, 0.0076, 0.9893], ["Be", 0.129, 0.4159, 0.272], ["Ti", 0.5527, 0.6489, 0.2513], ["Be", 0.5015, 0.3817, 0.2078], ["O", 0.7943, 0.5308, 0.2184], ["O", 0.4391, 0.4775, 0.6747], ["O", 0.6829, 0.9187, 0.5091], ["O", 0.9365, 0.02, 0.1033], ["Be", 0.0883, 0.7995, 0.1632], ["Ti", 0.9378, 0.1884, 0.0835], ["O", 0.6564, 0.7474, 0.3266], ["Ti", 0.4965, 0.6044, 0.7622], ["Ti", 0.8547, 0.3675, 0.2603], ["O", 0.5476, 0.483, 0.3104]]}, "run_times": ["r²SCAN and HSE06 on the channel in our DFT code, 2 runs (3 to 12 atoms): 22 to 28 s each on 16 vCPUs (AMD EPYC, Intel Xeon).", "melt, quench and vibrations of the glass with PET-MAD, 6 runs (117 atoms): 2,431 to 4,009 s each on 4 vCPUs (AMD EPYC).", "r²SCAN relaxation of the glass in our DFT code, 6 runs (117 atoms): 171 to 417 s each on 16 vCPUs (AMD EPYC).", "levels of the glass in our DFT code, once with HSE06 and twice with dielectric-dependent PBE0, 6 runs (117 atoms): 434 to 1,098 s each on 16 vCPUs (AMD EPYC, Intel Xeon).", "melt and quench of the film with PET-MAD, 16 runs (142 atoms): 2,211 to 3,028 s each on 4 vCPUs (AMD EPYC).", "relaxation of the sheet on the film with PET-MAD and D3, 16 runs (178 atoms): 366 to 1,260 s each on 4 vCPUs (AMD EPYC, Intel Xeon).", "r²SCAN+rVV10 relaxation of the stack in our DFT code, 16 runs (178 atoms): 61 to 103 s each on 16 vCPUs (AMD EPYC, Intel Xeon)."]}